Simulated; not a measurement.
{"material": "amorphous SiO₂/largely crystalline HfO₂ with an oxide layer of 75% In and 25% Sr", "family": "dipole layers between amorphous silica and largely crystalline hafnia", "design": {"dopant": "In", "codopant": "Sr", "share": 25}, "added_cations_1e14_per_cm2": {"In": 5.44, "Sr": 1.81}, "method": "Learned potentials made this structure. NEP89 quenched the two films, and PET-MAD relaxed them, and then, with every mass set to 25 u, melted the middle of the stack at 5000 K, held it at 3200 K for 4.5 ps, cooled it to 1400 K in 9 ps and then to 100 K, and relaxed it. r²SCAN at 500 eV (PAW, Γ point, dipole correction) then relaxed it for up to 12 steps, towards 0.12 eV/Å. Atoms tagged 0 stayed where the potentials put them, and those tagged 2 moved as one body. The undoped stacks' and crystalline oxides' values were calculated beforehand in the DFT code, with the same PAW files. A threshold shift is the vacuum step of a blank, which is the same stack with a layer of HfO₂, less this stack's.", "check_against_measurements": "This method missed its check: for six elements, differences between mean shifts were 0.32 V off, where 0.25 was allowed and predicting no change gives 0.44. That supports a large change's direction, and not its size. The other quantities are unchecked. No measured shift was compared for In. Measured with Sr alone, in other stacks: the most negative of five caps of unknown dose (Kirsch et al., Applied Physics Letters, 2008), whose shifts were 0.25 to 0.6 V in size (Sivasubramani et al., VLSI Symposium 2007).", "limits": "There is no silicon channel, gate metal or fixed charge, and the layer was put at the interface by hand. The potentials have no explicit long-range electrostatics. PET-MAD's energies favour large dipoles more than r²SCAN's do, so it probably exaggerates differences between layers. The slab's free faces can set its gap. The melt's height is fixed by an assumed volume for each oxide, which the added thickness mostly repeats.", "note": "This is one small glass. Its step scatters from glass to glass by 0.6 to 1.2 V, depending on the layer, so only the mean of many is a prediction. A state's shares are as the DFT code divides it among the atoms, and another division would give other shares.", "zero_of_the_shifts": "The blank only adds HfO₂ to HfO₂, which should shift nothing, yet its vacuum step lies 0.26 ± 0.05 V from that of the stack with no layer, for an unknown cause. So the zero of these shifts is unsure by about that much, and those from the blank were mostly more negative than the measured ones.", "threshold_shift_of_all_cells_V": {"mean": -0.549, "standard_error": 0.076, "cells": 127, "mean_from_the_stack_with_no_layer": -0.278}, "r2SCAN": {"vacuum_step_hafnia_less_silica_eV": -2.566, "slab_gap_eV": 2.524, "highest_filled_state_shares": {"O": 0.95, "Si": 0.04, "Hf": 0.0, "In": 0.0, "Sr": 0.01}, "lowest_empty_state_shares": {"O": 0.57, "Si": 0.03, "Hf": 0.06, "In": 0.34, "Sr": 0.01}, "threshold_shift_V": 0.567, "largest_force_left_eV_per_angstrom": 0.118, "dopants": {"In": {"effective_coordination_number": 5.03, "oxygen_bond_angstrom": 2.133, "share_of_its_oxygens_on_Si": 0.29, "share_of_its_oxygens_on_Hf": 0.71}, "Sr": {"effective_coordination_number": 4.65, "oxygen_bond_angstrom": 2.513, "share_of_its_oxygens_on_Si": 0.75, "share_of_its_oxygens_on_Hf": 0.38}}, "Si_O_Si_bridges": 41, "oxygens_on_one_Si": 14, "O_O_bonds": 0}, "HSE06_on_that_structure": {"vacuum_step_hafnia_less_silica_eV": -2.694, "slab_gap_eV": 3.632}, "structure_from_the_learned_potentials": {"cell_angstrom": [10.5, 10.5, 29.0], "elements": "O O O O Si O O Si O O O Si O O Si O O Si O O O O O O O O O O Si O Si O Si O O Si O Si O O O O Si O Si O O Si O O Si Si Si O O Si O O O O O Si Si O Si Si O Si Si Si O O O O O O O O O O O Hf Hf O Hf Hf O O O O O O O O O O O O O Hf O Hf O Hf O O O Hf O O O O Hf O O O O O Hf O Hf O Hf Hf Hf Hf Hf Hf Hf Hf O O O Hf Hf O O Hf O O O Hf O Hf In O O O O In O In O In O O Sr In O In O Sr O", "tags": "1011110101001111001100110100100110001000100101010101011100000001010010011121111122212121112221212222221212111222111122121121111121221222222211121111111111111111111", "positions_angstrom": [[1.335, 1.69, 10.165], [8.316, 8.392, 5.492], [4.304, 4.334, 13.262], [2.582, 0.201, 12.111], [2.665, 1.493, 11.121], [10.308, 3.2, 12.417], [6.318, 6.711, 5.313], [3.075, 3.317, 13.497], [1.421, 1.264, 5.567], [6.289, 0.29, 10.487], [6.534, 1.057, 5.992], [5.37, 5.598, 6.005], [4.135, 9.284, 10.139], [4.287, 5.557, 9.851], [2.121, 9.248, 12.685], [8.394, 1.67, 11.324], [9.181, 1.003, 5.634], [1.27, 0.757, 8.864], [0.867, 9.588, 13.66], [7.898, 4.132, 12.181], [0.269, 9.429, 5.768], [5.67, 9.144, 5.8], [9.434, 7.945, 12.232], [2.908, 7.503, 8.803], [2.613, 5.385, 7.608], [7.123, 6.926, 11.652], [7.86, 4.992, 8.169], [8.038, 2.604, 7.35], [0.114, 3.305, 14.034], [3.978, 0.631, 5.768], [2.709, 4.539, 6.224], [9.194, 6.264, 10.068], [2.628, 8.659, 9.855], [3.137, 3.019, 6.521], [5.168, 0.045, 8.066], [8.206, 8.943, 8.392], [1.475, 9.722, 9.439], [0.126, 0.5, 6.151], [1.202, 4.577, 5.632], [2.591, 0.856, 7.937], [1.698, 3.841, 14.164], [9.595, 8.329, 7.814], [6.825, 8.054, 6.075], [9.628, 4.282, 14.773], [2.78, 1.459, 6.436], [3.957, 1.366, 10.161], [8.992, 4.563, 5.83], [8.462, 7.461, 10.972], [10.44, 6.802, 5.84], [2.719, 2.783, 12.031], [10.389, 5.257, 6.312], [3.503, 8.523, 15.33], [3.793, 6.082, 8.449], [2.182, 8.209, 11.405], [9.406, 3.659, 9.968], [7.047, 0.868, 11.816], [3.939, 5.173, 5.336], [8.042, 10.459, 7.827], [7.034, 8.044, 7.704], [0.086, 0.824, 7.763], [4.993, 6.322, 7.406], [9.786, 8.22, 6.198], [7.77, 4.099, 6.82], [8.234, 8.764, 9.98], [9.235, 4.966, 9.039], [4.913, 0.141, 9.668], [6.305, 4.276, 6.162], [5.329, 0.082, 6.442], [9.008, 3.166, 11.457], [7.97, 1.132, 6.715], [10.423, 5.112, 7.947], [3.207, 8.556, 13.709], [1.804, 10.378, 19.359], [9.646, 5.264, 18.156], [5.723, 7.029, 23.632], [1.754, 3.351, 19.604], [9.842, 3.476, 20.03], [7.152, 3.558, 19.974], [6.008, 0.279, 15.887], [7.564, 6.884, 16.403], [8.485, 1.777, 21.87], [1.765, 8.774, 23.259], [4.352, 0.026, 22.159], [4.595, 3.592, 19.838], [9.599, 3.527, 22.159], [5.934, 5.248, 19.529], [5.763, 5.272, 21.676], [2.12, 5.247, 17.995], [3.189, 10.076, 15.891], [2.056, 1.664, 17.382], [8.164, 7.023, 23.685], [2.913, 0.025, 23.683], [3.236, 5.276, 21.871], [1.78, 7.255, 19.432], [0.472, 7.027, 23.631], [9.824, 7.034, 20.036], [5.723, 3.525, 23.634], [0.515, 8.773, 21.674], [2.913, 3.525, 23.687], [1.764, 5.275, 23.259], [8.164, 0.024, 23.683], [7.017, 8.774, 23.26], [4.282, 8.746, 18.2], [1.765, 1.773, 23.259], [9.822, 0.048, 20.04], [0.513, 5.276, 21.672], [7.394, 1.6, 18.318], [0.467, 8.807, 19.618], [2.572, 7.586, 16.27], [3.236, 1.776, 21.87], [8.487, 8.774, 21.87], [8.484, 5.276, 21.869], [6.009, 5.246, 16.152], [7.128, 6.913, 19.546], [4.996, 7.914, 15.453], [6.075, 1.922, 12.596], [8.164, 3.527, 23.686], [5.763, 1.767, 21.677], [6.281, 3.787, 13.289], [0.513, 1.766, 21.675], [0.701, 5.252, 19.492], [5.007, 0.052, 19.979], [7.016, 1.773, 23.261], [5.769, 8.612, 19.542], [3.222, 6.953, 18.044], [8.581, 7.068, 18.161], [0.672, 1.656, 19.448], [8.548, 3.376, 18.486], [4.35, 3.526, 22.163], [5.877, 1.929, 19.572], [2.913, 7.025, 23.684], [5.764, 8.773, 21.676], [9.846, 8.672, 17.948], [9.602, 0.026, 22.158], [7.016, 5.275, 23.261], [3.236, 8.775, 21.869], [0.473, 3.527, 23.628], [4.351, 7.027, 22.16], [5.723, 0.026, 23.632], [0.472, 0.025, 23.631], [9.869, 1.823, 17.906], [5.146, 1.962, 15.824], [4.58, 6.946, 20.058], [9.601, 7.026, 22.157], [9.319, 9.685, 13.505], [4.44, 3.914, 16.41], [6.395, 5.606, 14.224], [0.101, 1.738, 14.574], [6.559, 3.22, 15.201], [3.404, 0.082, 18.051], [3.54, 2.048, 14.5], [8.703, 0.051, 17.531], [8.678, 9.644, 15.554], [3.165, 3.45, 18.016], [7.204, 9.076, 18.143], [7.084, 4.612, 17.743], [8.679, 6.148, 13.765], [6.737, 8.871, 15.931], [4.679, 1.755, 17.869], [1.775, 1.008, 15.34], [7.503, 10.2, 12.818], [4.802, 6.764, 11.778], [4.97, 5.981, 17.808]]}, "structure_after_r2SCAN": {"cell_angstrom": [10.5, 10.5, 29.0], "elements": "O O O O Si O O Si O O O Si O O Si O O Si O O O O O O O O O O Si O Si O Si O O Si O Si O O O O Si O Si O O Si O O Si Si Si O O Si O O O O O Si Si O Si Si O Si Si Si O O O O O O O O O O O Hf Hf O Hf Hf O O O O O O O O O O O O O Hf O Hf O Hf O O O Hf O O O O Hf O O O O O Hf O Hf O Hf Hf Hf Hf Hf Hf Hf Hf O O O Hf Hf O O Hf O O O Hf O Hf In O O O O In O In O In O O Sr In O In O Sr O", "tags": "1011110101001111001100110100100110001000100101010101011100000001010010011121111122212121112221212222221212111222111122121121111121221222222211121111111111111111111", "positions_angstrom": [[1.302, 1.67, 10.164], [8.316, 8.392, 5.492], [4.167, 4.224, 13.246], [2.568, 0.142, 12.028], [2.647, 1.464, 11.081], [10.191, 3.24, 12.375], [6.318, 6.711, 5.313], [2.952, 3.203, 13.467], [1.421, 1.264, 5.567], [6.278, 0.19, 10.458], [6.534, 1.057, 5.992], [5.37, 5.598, 6.005], [4.091, 9.27, 10.113], [4.282, 5.619, 9.879], [2.196, 9.141, 12.53], [8.384, 1.568, 11.279], [9.181, 1.003, 5.634], [1.27, 0.757, 8.864], [1.033, 9.434, 13.63], [7.787, 4.055, 11.858], [0.269, 9.429, 5.768], [5.67, 9.144, 5.8], [9.573, 7.916, 12.178], [2.919, 7.522, 8.686], [2.613, 5.385, 7.608], [7.228, 6.966, 11.639], [7.86, 4.992, 8.169], [8.038, 2.604, 7.35], [-0.004, 3.064, 13.991], [3.978, 0.631, 5.768], [2.709, 4.539, 6.224], [9.242, 6.23, 10.086], [2.598, 8.631, 9.757], [3.137, 3.019, 6.521], [5.168, 0.045, 8.066], [8.206, 8.943, 8.392], [1.455, 9.715, 9.399], [0.126, 0.5, 6.151], [1.202, 4.577, 5.632], [2.591, 0.856, 7.937], [1.567, 3.62, 14.196], [9.595, 8.329, 7.814], [6.825, 8.054, 6.075], [9.482, 3.92, 14.842], [2.78, 1.459, 6.436], [3.973, 1.368, 10.163], [8.992, 4.563, 5.83], [8.557, 7.482, 10.945], [10.44, 6.802, 5.84], [2.598, 2.762, 11.972], [10.389, 5.257, 6.312], [3.664, 8.297, 15.007], [3.793, 6.082, 8.449], [2.111, 8.128, 11.262], [9.441, 3.587, 9.865], [7.052, 0.732, 11.783], [3.939, 5.173, 5.336], [8.042, 10.459, 7.827], [7.034, 8.044, 7.704], [0.086, 0.824, 7.763], [4.993, 6.322, 7.406], [9.786, 8.22, 6.198], [7.77, 4.099, 6.82], [8.298, 8.784, 9.978], [9.235, 4.966, 9.039], [4.892, 0.116, 9.649], [6.305, 4.276, 6.162], [5.329, 0.082, 6.442], [8.973, 3.08, 11.318], [7.97, 1.132, 6.715], [10.423, 5.112, 7.947], [3.388, 8.421, 13.388], [1.938, 10.043, 18.931], [9.828, 4.973, 17.667], [5.861, 6.706, 23.129], [1.903, 3.063, 19.169], [9.972, 3.167, 19.519], [7.302, 3.257, 19.448], [6.08, 0.027, 15.381], [7.73, 6.646, 15.898], [8.623, 1.454, 21.367], [1.903, 8.451, 22.755], [4.49, -0.297, 21.656], [4.738, 3.281, 19.362], [9.737, 3.204, 21.656], [6.085, 4.936, 19.043], [5.902, 4.949, 21.173], [2.256, 4.933, 17.522], [3.292, 9.808, 15.581], [2.135, 1.354, 17.056], [8.303, 6.7, 23.181], [3.051, -0.298, 23.18], [3.374, 4.953, 21.368], [1.924, 6.917, 18.998], [0.61, 6.704, 23.127], [9.952, 6.711, 19.558], [5.861, 3.202, 23.131], [0.653, 8.45, 21.17], [3.051, 3.202, 23.183], [1.903, 4.952, 22.755], [8.302, -0.298, 23.18], [7.155, 8.451, 22.757], [4.412, 8.424, 17.739], [1.903, 1.45, 22.756], [9.909, -0.282, 19.483], [0.651, 4.953, 21.169], [7.547, 1.317, 17.828], [0.63, 8.468, 19.123], [2.712, 7.284, 15.837], [3.374, 1.454, 21.367], [8.625, 8.452, 21.366], [8.623, 4.953, 21.365], [6.125, 5.011, 15.713], [7.263, 6.605, 19.082], [5.156, 7.688, 15.064], [6.011, 1.724, 12.58], [8.302, 3.204, 23.183], [5.901, 1.444, 21.173], [6.129, 3.729, 12.875], [0.651, 1.443, 21.171], [0.846, 4.945, 19.01], [5.123, -0.254, 19.484], [7.154, 1.45, 22.757], [5.902, 8.281, 19.057], [3.355, 6.63, 17.6], [8.717, 6.723, 17.679], [0.838, 1.374, 18.939], [8.715, 3.107, 17.94], [4.488, 3.203, 21.66], [6.029, 1.632, 19.063], [3.051, 6.702, 23.181], [5.902, 8.45, 21.173], [10.017, 8.281, 17.47], [9.74, -0.297, 21.654], [7.154, 4.952, 22.758], [3.374, 8.452, 21.366], [0.611, 3.204, 23.125], [4.489, 6.704, 21.656], [5.861, -0.297, 23.129], [0.61, -0.298, 23.127], [10.033, 1.558, 17.414], [5.289, 1.726, 15.285], [4.704, 6.616, 19.575], [9.74, 6.703, 21.654], [9.472, 9.7, 13.346], [4.586, 3.632, 16.03], [6.386, 5.49, 13.788], [0.058, 1.422, 14.241], [6.631, 3.13, 14.734], [3.582, -0.201, 17.665], [3.448, 1.834, 14.295], [8.889, -0.269, 17.283], [8.83, 9.48, 15.306], [3.305, 3.134, 17.564], [7.337, 8.781, 17.717], [7.267, 4.418, 17.285], [8.785, 5.885, 13.517], [6.908, 8.667, 15.474], [4.835, 1.462, 17.368], [1.764, 0.659, 15.03], [7.571, 10.058, 12.732], [4.913, 6.914, 11.746], [5.11, 5.704, 17.353]]}, "run_times": ["melt and quench of 2 cells with the learned potential PET-MAD, 64 runs (163 atoms): 2,027 to 4,912 s each on 4 vCPUs (AMD EPYC, Intel Xeon).", "r²SCAN relaxation, 127 runs (163 atoms): 136 to 1,043 s each on 16 vCPUs (AMD EPYC, Intel Xeon).", "HSE06 single point, 4 runs (163 atoms): 420 to 833 s each on 16 vCPUs (AMD EPYC, Intel Xeon)."]}